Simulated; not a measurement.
{"formula": "Zn3MnF8", "space_group": "Cm", "property": "relaxed structure and formation energy", "method": {"name": "r²SCAN+U (U = 1.7 eV on Mn)", "program": "dft", "known_error": "On oxides and halides with a U in our tests, it missed measured formation enthalpies by 0.03 eV per atom and volumes by 1% on average. Its competing phases and elements may have used any of our builds. Put on one zero, their energies agreed within 0.13 meV per atom in nine of ten, but about one magnetic run in fifty ended in another state."}, "notes": ["A learned potential took the relaxation's first steps, and DFT finished it. No distortion of lower symmetry was looked for, except any that an order of spins or orbitals brings, so the crystal may be unstable against one.", "The hull is built from a list of measured and predicted phases of these elements, in the same method. Most of those were relaxed by a learned potential and then loosely by DFT, which in a few left the potential's cell as it was.", "The energies of the metals with a U, and of O₂, F₂ and Cl₂, each have a shift that is fitted to measured formation enthalpies.", "In our tests on fluorides of Cr and Co, the method favoured the metal's higher valence by about 0.2 eV per metal atom, which bears on the energy above the hull.", "A label such as Zn1 counts that element's sites, in the structure's order.", "The formation energy is relative to hcp Zn, Mn's fitted energy and F₂'s fitted energy.", "Our list of phases has no other structure of this formula, so none was compared.", "Its gap is called direct or indirect in the zone of the magnetic cell, which is twice as large as the crystal's primitive cell and folds its bands.", "In our tests on five chlorides and bromides, the gap in r²SCAN with a U was up to 1.5 eV too narrow. We have tested no fluoride, whose gap may be several eV too narrow.", "r²SCAN+U can choose the wrong magnetic order, or give one to a crystal that really has none."], "structure": {"cell": {"a": 12.852, "b": 3.978, "c": 6.709, "beta": 104.51}, "sites": [["Zn", "2a", 0, 0, 0], ["Zn", "2a", 0.1059, 0, 0.5871], ["Zn", "2a", 0.2987, 0, 0.985], ["Mn", "2a", 0.4053, 0, 0.569], ["F", "2a", 0.0502, 0, 0.2924], ["F", "2a", 0.1366, 0, 0.9122], ["F", "2a", 0.264, 0, 0.6688], ["F", "2a", 0.3263, 0, 0.2761], ["F", "2a", 0.464, 0, 0.9376], ["F", "2a", 0.5753, 0, 0.5931], ["F", "2a", 0.8373, 0, 0.9783], ["F", "2a", 0.9462, 0, 0.6495]], "relaxed_in": "r²SCAN+U (U = 1.7 eV on Mn)", "before_relaxation": {"source": "a calculated one from the Alexandria database", "space_group": "Cm", "cell": {"a": 13.123, "b": 4.035, "c": 6.908, "beta": 106.15}, "sites": [["Zn", "2a", 0, 0, 0], ["Zn", "2a", 0.0982, 0, 0.5813], ["Zn", "2a", 0.2955, 0, 0.9858], ["Mn", "2a", 0.396, 0, 0.5714], ["F", "2a", 0.0623, 0, 0.2877], ["F", "2a", 0.1318, 0, 0.9035], ["F", "2a", 0.2581, 0, 0.6718], ["F", "2a", 0.3228, 0, 0.2739], ["F", "2a", 0.4616, 0, 0.9321], ["F", "2a", 0.5637, 0, 0.5831], ["F", "2a", 0.8387, 0, 0.9817], ["F", "2a", 0.9373, 0, 0.6364]]}}, "values": {"formation_energy_eV_per_atom": -2.623, "energy_above_hull_meV_per_atom": 69, "band_gap_eV": 3.23, "gap_is_direct": false, "least_direct_gap_eV": 3.34, "density_g_per_cm3": 4.03, "volume_Å3_per_atom": 13.84, "magnetic_order": "antiferromagnetic", "kind_of_order_is_decided_in_this_method": true, "net_moment_μB_per_formula_unit": 0.0, "dimensions_of_bonding": 3, "is_polar": true, "nearest_neighbours_Å": {"Zn–F": 1.9, "Mn–F": 1.97}, "neighbours": {"Zn1, Zn2 and Zn3": "6 F at 1.90 to 2.28 Å [ZnF₆ octahedron, uneven bonds, angles 75 to 112°]", "Mn": "6 F at 1.97 to 2.40 Å [MnF₆ octahedron, uneven bonds, angles 75 to 110°]", "F1": "2 Zn at 1.91 and 1.93 Å (178° apart)", "F2 and F7": "3 Zn at 1.99 to 2.12 Å", "F3": "2 Zn at 1.97 and 2.06 Å and 1 Mn at 2.09 Å", "F4": "1 Zn at 1.90 Å and 1 Mn at 1.97 Å (Zn–F–Mn 161°)", "F5": "3 Zn (2 at 2.06 and 1 at 2.22 Å) and 1 Mn at 2.40 Å", "F6": "2 Zn at 2.03 Å and 1 Mn at 2.15 Å", "F8": "2 Mn at 2.09 Å and 2 Zn at 2.20 and 2.28 Å"}, "shortest_distances_of_other_pairs_Å": {"Zn–Zn": 3.15, "Zn–Mn": 3.24, "Mn–Mn": 3.98}, "lowest_mixture_of_other_formulas": [{"formula": "ZnF2", "space_group": "P4_2/mnm", "share_of_atoms": 0.75, "formation_energy_eV_per_atom": -2.605, "structure_is_from": "the Materials Project"}, {"formula": "MnF2", "space_group": "P4_2/mnm", "share_of_atoms": 0.25, "formation_energy_eV_per_atom": -2.953, "structure_is_from": "the Materials Project"}], "energy_above_that_mixture_meV_per_atom": 69}, "notes_on_the_results": {"notes": ["Through its 6 F, Zn1 shares edges with 3 Zn and 2 Mn, and corners with 4 Zn (Zn–F–Zn 150 to 178°). Through its 6 F, Zn2 shares edges with 2 Zn and 2 Mn, and corners with 3 Zn (Zn–F–Zn 157 to 178°) and 1 Mn. Through its 6 F, Zn3 shares edges with 3 Zn and 1 Mn, and corners with 3 Zn (Zn–F–Zn 150 to 151°) and 1 Mn. Through its 6 F, Mn shares edges with 5 Zn, and corners with 2 Zn and 2 Mn (Mn–F–Mn 144°).", "Occupations of the d shells' natural orbitals, out of 1 for each spin, with U = 1.7 eV on Mn: Mn, majority 1.00 × 3, 0.99 × 2 and minority 0.07, 0.06, 0.03 × 2, 0.02."]}, "run_times": {"relaxation_and_ground_state": ["The learned potential PET-OMat, first guess at the structure, which DFT may not use (12 atoms): 13 s on 4 vCPUs (AMD EPYC).", "r²SCAN+U single point, 5 runs (12 atoms, spin-polarised): from 18 s (64 k-points, light settings) to 27 s (72 k-points) on 4 vCPUs (AMD EPYC), summing to 1.8 min.", "r²SCAN+U single point, 8 runs (spin-polarised): from 9 s (24 atoms, 36 k-points, light settings) to 43 s (24 atoms, 144 k-points) on 16 vCPUs (AMD EPYC), summing to 2.2 min.", "r²SCAN+U relaxation (12 atoms, 72 k-points, spin-polarised, 7 steps): 16 s on 16 vCPUs (AMD EPYC).", "r²SCAN+U single point with band energies, 2 runs (24 atoms, 144 k-points, spin-polarised): 74 s (bands at 29 k-points) and 1.7 min (bands at 117 k-points) on 16 vCPUs (AMD EPYC).", "Together these used 95 vCPU-minutes."]}}